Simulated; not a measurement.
{"formula": "Y4Au3Ga", "space_group": "Pmm2", "property": "orbital make-up of the electronic states", "method": {"name": "r²SCAN, with Löwdin's projections of the states", "program": "our DFT code", "known_error": "In our tests on 61 crystals, our DFT code and VASP agreed within 0.05 eV on a centre and 1 point on a share nine times in ten, but another choice of orbitals often changes a share by 10 to 60% of itself, and typically moves a centre by 0.1 eV, or by 0.3 for an early metal's d and 0.7 for a metal's p."}, "notes": ["Our DFT code projects the states on free atoms' orbitals, made orthogonal by Löwdin's method, and our own script averages over energy, so counts and shares are approximate.", "A shell's centre is the mean energy of the middle 80% of its filled states, over all its element's atoms, and its marks are the means around their 10% and 90% points. Its count includes its share of the bonds, so a formally empty shell has one too.", "Energies are from the Fermi level, and states are counted down to −12 eV, or −17 for Y 4d, Ga 4s and Ga 4p. A shell may have gaps between its marks, so its centre is a mean and needn't be a level. Weight in a distant band can pull a mark far out, and the centre too.", "Densities of states are of both spins, and are converged to about 5%, except beside narrow peaks and in dips. Those at the Fermi level are averaged over about 0.1 eV, so beside a steep edge they take in its tail.", "The rest of the states lies in shells that aren't named, such as most elements' outer s, or in no orbital, as between the atoms. Most metals' empty p shells aren't projected on, so their neighbours' counts and shares take in part of that weight.", "The d shell of Y is wide enough to take in part of the neighbours' states, so its weight in the filled states and at the Fermi level can be too high.", "These states are calculated without spin–orbit coupling, which would split Au 5d."], "structure": {"cell": {"a": 3.764, "b": 4.566, "c": 11.086}, "sites": [["Y", "1a", 0, 0, 0], ["Y", "1b", 0, 0.5, 0.2837], ["Y", "1c", 0.5, 0, 0.5014], ["Y", "1d", 0.5, 0.5, 0.7792], ["Au", "1a", 0, 0, 0.728], ["Au", "1b", 0, 0.5, 0.5542], ["Au", "1c", 0.5, 0, 0.2211], ["Ga", "1d", 0.5, 0.5, 0.0597]], "relaxed_in": "r²SCAN", "starting_structure": "a calculated one from the Alexandria database"}, "values": {"filled_shells": {"Y 4d": {"electrons_per_atom": 2.0, "centre_eV": -2.22, "lower_mark_eV": -5.8, "upper_mark_eV": -0.2}, "Au 5d": {"electrons_per_atom": 9.5, "centre_eV": -5.13, "lower_mark_eV": -5.9, "upper_mark_eV": -4.3}, "Ga 4s": {"electrons_per_atom": 1.2, "centre_eV": -6.21, "lower_mark_eV": -7.7, "upper_mark_eV": -3.1}, "Ga 4p": {"electrons_per_atom": 2.6, "centre_eV": -1.79, "lower_mark_eV": -5.1, "upper_mark_eV": -0.3}}, "states_at_the_fermi_level_per_eV_per_atom": 0.69, "mean_states_per_eV_per_atom_in_ranges_from_the_fermi_level": {"−1.5 to 0 eV": 0.63, "−0.3 to 0 eV": 0.85, "0 to 0.3 eV": 0.66, "0 to 1.5 eV": 0.78}, "shares_at_the_fermi_level_percent": {"Y 4d": 63, "Ga 4p": 12, "Au 5d": 3, "the rest": 22}, "states_at_the_fermi_level_per_eV_per_atom_of_its_element": {"Y 4d": 0.86, "Au 5d": 0.051, "Ga 4s": 0.014, "Ga 4p": 0.65}}, "ground_state": {"method": "r²SCAN", "program": "our DFT code", "energy_above_hull_meV_per_atom": 26, "magnetic_order": "none"}, "notes_on_the_results": {"notes": ["Within 1.5 eV of the Fermi level the density of states, per eV and atom and averaged over about 0.1 eV, is highest (1.04) at +0.95 eV. Within 1.5 eV of the Fermi level it is lowest (0.42) at the lower end of that range."]}, "run_times": {"this_property": ["Our DFT code, r²SCAN single point with density of states (8 atoms, 320 k-points, 1,620-point k-mesh for the density of states): 56 s on 16 vCPUs (AMD EPYC)."]}}